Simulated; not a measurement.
{"formula": "EuPo", "space_group": "Fm-3m", "property": "magnetic ground state among collinear orders", "method": {"name": "r²SCAN+rVV10", "program": "dft", "known_error": "On compounds whose moments are Eu's in our tests, it told rightly whether a magnet has a net moment or is an antiferromagnet in 40 of 65, gave a net moment to 25 of the 51 antiferromagnets, and gave moments to all 6 that have no magnetic order."}, "notes": ["The moments are spins alone, and a site's is that within a sphere whose radius is about 0.4 of its atom's shortest bond.", "The values with spin–orbit coupling rest on a further run, with no atom moved and the spins started along c. All the others leave it out.", "The polarisation is averaged over about 0.1 eV.", "Eu's filled 4f levels lie too high, and can add states of one spin at the Fermi level, so the polarisation may be far too large.", "Nearly all the compounds of Po from which the hull is built are copies of like elements' compounds, so a missing competing phase is likelier than usual.", "r²SCAN puts Eu's filled 4f levels too high, which narrows the gap of a compound of divalent Eu or closes it, and its volume can be 5% too small."], "caution": "Some of these results are doubtful; see the notes after them.", "structure": {"cell": {"a": 6.67}, "sites": [["Eu", "4a", 0, 0, 0], ["Po", "4b", 0.5, 0.5, 0.5]], "relaxed_in": "r²SCAN+rVV10", "starting_structure": "a measured one from the Crystallography Open Database"}, "values": {"magnetic_order": "ferromagnetic", "kind_of_order_is_decided_in_this_method": true, "net_moment_μB_per_formula_unit": 7.0, "magnetisation_T": 1.1, "site_moments_μB": {"Eu": 6.92, "Po": -0.07}, "spin_polarisation_at_fermi_level_percent": 100, "whole_band_gap_of_the_insulating_spin_eV": 1.8, "with_spin_orbit": {"sizes_of_spin_moments_μB": {"Eu": 6.89}, "net_spin_moment_μB_per_formula_unit": 6.99}, "without_it_on_the_same_k_points": {"sizes_of_spin_moments_μB": {"Eu": 6.92}, "net_spin_moment_μB_per_formula_unit": 7.0}, "list_of_orders": [{"order": "parallel spins", "energy_meV_per_magnetic_atom": 0}, {"order": "spins opposed in half of the Eu–Eu pairs at 4.72 Å and all at 6.67 Å", "energy_meV_per_magnetic_atom": 4.4}, {"order": "spins opposed in 7/12 of the Eu–Eu pairs at 4.72 Å and half at 6.67 Å", "energy_meV_per_magnetic_atom": 8.7}, {"order": "spins opposed in 2/3 of the Eu–Eu pairs at 4.72 Å and 1/3 at 6.67 Å", "energy_meV_per_magnetic_atom": 11.4}]}, "ground_state": {"method": "r²SCAN+rVV10", "program": "dft", "energy_above_hull_meV_per_atom": 0}, "notes_on_the_results": {"notes": ["By their coarse meshes of k-points, the list's energies can be several meV off.", "This is the lowest state found from five collinear starts. The list's distances and energies, per Eu, are from rougher runs with fewer k-points, on the structure relaxed from parallel spins. With the two compared states relaxed and with the full k-points, the best other state lies 4.0 meV per Eu higher. The list leaves out further states, from +12.6 up.", "It is a half-metal, with its gap in the minority spin.", "Spin–orbit coupling takes the ground state's density of states at the Fermi level from 0.13 to 0.35 per eV per atom.", "r²SCAN+rVV10 can choose the wrong magnetic order in a metal."]}}